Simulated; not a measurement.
{"formula": "AgCuRe2O8", "space_group": "C2/m", "property": "spin–orbit splittings at the band edges", "method": {"name": "r²SCAN with spin–orbit coupling", "program": "dft", "known_error": "In our tests on 11 semiconductors with no atom heavier than tellurium, r²SCAN's split-off energies were typically 5% under the measured ones (in Carrier and Wei, arXiv:cond-mat/0403409), while its gaps are usually too narrow, and its spin splittings have had only one test against measurement (Sakano et al., arXiv:1205.3005)."}, "notes": ["The bands, and so the gap, were made self-consistent with spin–orbit coupling, with no atom moved.", "The crystal has an inversion, which with time reversal keeps every level twofold, so no band's spins are split.", "Coordinates of k are in the reciprocal axes of the conventional cell.", "The remaining notes are on the crystal's structure and ground state.", "r²SCAN binds monovalent Cu in oxides too weakly against divalent Cu and the metal, by about 0.1 eV for each Cu atom in our test against measurement. So it makes Cu₂O unstable against CuO and Cu, though the real one is stable.", "r²SCAN+rVV10 puts Cu's and Ag's filled d levels too high, so such a compound's gap is typically 0.8 to 1.5 eV too narrow, and can close."], "caution": "The crystal's structure or ground state is in some doubt; see the notes after the results.", "structure": {"cell": {"a": 9.939, "b": 5.573, "c": 7.042, "beta": 110.28}, "sites": [["Ag", "2a", 0, 0, 0], ["Cu", "2d", 0, 0.5, 0.5], ["Re", "4i", 0.2323, 0, 0.7485], ["O", "4i", 0.206, 0, 0.9836], ["O", "4i", 0.4138, 0, 0.7854], ["O", "8j", 0.1515, 0.2514, 0.6118]], "relaxed_in": "r²SCAN+rVV10", "starting_structure": "a calculated one from the Alexandria database"}, "values": {"r²SCAN_gap_without_the_coupling_eV": 1.16, "r²SCAN_gap_with_the_coupling_eV": 1.14, "valence_top_at": "near k = (0.41, 0.49, −0.42)", "conduction_bottom_at": "zone-boundary point k = (0, 0, 0.5)", "valence_spin_splitting_meV": 0, "valence_spin_splitting_coefficient_α_eV_Å": 0, "conduction_spin_splitting_meV": 0, "conduction_spin_splitting_coefficient_α_eV_Å": 0}, "ground_state": {"method": "r²SCAN+rVV10", "program": "dft", "energy_above_hull_meV_per_atom": 94, "magnetic_order": "none"}, "notes_on_the_results": {"notes": ["Without the coupling, neither edge is a threefold level that lies clear of the other bands, so no split-off energy is given.", "The remaining notes are on the crystal's structure and ground state.", "The crystal's relaxation moved far from the starting structure.", "The crystal's strongest bonds, judged by their lengths, formed layers before its relaxation, and now form a three-dimensional network."]}, "run_times": {"this_property": ["r²SCAN single point, 2 runs (12 atoms): 9 s (48 k-points) and 28 s (245 k-points) on 4 vCPUs (Intel Xeon).", "r²SCAN single point with band energies (12 atoms, 48 k-points, bands at 114 k-points): 9 s on 16 vCPUs (Intel Xeon).", "r²SCAN single point with band energies (12 atoms, 48 k-points, bands at 39 k-points): 9 s on 4 vCPUs (Intel Xeon).", "r²SCAN+SOC single point with band energies (12 atoms, 48 k-points, with a search for the band edges over many further k-points): 12 s on 16 vCPUs (Intel Xeon).", "Together these used 8.7 vCPU-minutes."]}}